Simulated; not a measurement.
{"step": "SiCl2CH2CHCH2* → CH2CHCH2* + SiCl2*", "face": "IrSi(011)", "about": "Part of a network of reactions for the thermal atomic layer deposition of IrSi on itself. The slab was cut from the crystal at rev-vdW-DF2's lattice (a = 5.556, b = 3.295, c = 6.265 Å), and is 7.4 Å thick, with its lowest 50% of atoms held and Si outermost. In rev-vdW-DF2 it had the lowest surface energy, by only 1 to 3%, of 38 endings of 9 low-index faces that aren't polar, each in its smallest cell, at chemical potentials midway between those of the film's equilibria with its two neighbouring solids. In rev-vdW-DF2's tests of this slab with Cl, CO and an adatom, a finer k-mesh than the energies' moved an energy of adsorption by up to 0.03 eV (1.6%), and more held layers by 0.07 eV (4.1%), where the percentages are of those energies' mean size.", "method": "Plane-wave PAW DFT in our DFT code. rev-vdW-DF2 made the structures and vibrations, from starts that learned potentials proposed, and r²SCAN+rVV10, optB88-vdW and RPBE are single points on those structures. optB88-vdW is close kin to rev-vdW-DF2, so their agreement shows little, and RPBE has no dispersion, so it binds large fragments too weakly. A star marks what is adsorbed. Each fragment is alone in its cell on a clean face, where a film that grows is crowded and rough. Energies are electronic, with no zero-point energy unless they say so. The slab is Ir48Si48, with its lowest 48 atoms held, in a cell of 1.57 nm² by 25 Å, with a dipole correction. Its k-mesh is 2×2 shifted for structures and 2×2 shifted for energies, which are extrapolated from a Gaussian smearing of 0.2 eV. Each energy had a search for lower electronic states. rev-vdW-DF2's also tested for a magnet, and the other methods have spin only where it found one. Wavenumbers are with the slab held still, so by the reduced mass the stretch of a bond to one of its atoms is too low, by up to about half where that atom is much the lighter. Reactants and products are each at their lowest found, and apart, from runs that aren't among those timed here. Atoms count as bonded within 1.22 times the sum of their covalent radii plus 0.1 Å, and hollows of different stacking aren't told apart.", "search": "The learned potential PET-MAD began 18 scans and 40 guesses with the bonds half made, and refined the lowest, which it also tried at 24 other places. Another learned potential climbed from 32 copies of the lowest tops. DFT tried 3 of the lowest paths, and a lower one may exist. Moves between sites and conformers are taken to be faster than the step. One calculator jumped between all these structures, which is the likely cause of any warning on its trajectory's energy.", "known_errors": ["Against 15 barriers of small molecules on Ru, Rh, Ir and NiAl, derived from measurements (three are those of functionals that match molecular beams, one of them RPBE), the mean absolute error was 0.41 eV (46% of the mean size) in rev-vdW-DF2, 0.50 (55%) in r²SCAN+rVV10, 0.35 (39%) in optB88-vdW and 0.16 (18%) in RPBE. On average rev-vdW-DF2 put the 7 from the gas 0.56 eV (77%) too low, the 5 splittings on the surface 0.29 eV (31%) too low and the 3 recombinations 0.28 eV (22%) too high. In rev-vdW-DF2, 29 differences between them of over 0.2 eV (0.87 on average) were 58% off, and 86% had the right sign. So rev-vdW-DF2 missed our pass mark (0.2 eV and 25%, with differences under 50% off and 85% right in sign). RPBE met it. Trends between faces are barely tested. No measured case had a halogen, a precursor or a large ligand, or was on Mo or a silicide.", "A random 162 steps were searched again on PET-MAD alone, about three times as hard and from another seed. In rev-vdW-DF2 its top was over 0.1 eV lower (about 14% of a typical barrier) in 24, and that much higher in 11. Only 10 of the lower ones were converged saddles that lead to the products, and those were at most 0.5 eV lower.", "As a test of the program alone, VASP made r²SCAN+rVV10 single points on the same structures for 1099 steps of smaller fragments without spin. Its barriers differed from our DFT code's by a mean 0.004 eV (0.6% of their mean size), and by at most 0.03."], "outcome": "The top is a saddle that was converged on DFT's forces, with a negative curvature along its mode. DFT relaxations from its two sides gave the structures before and after it. Those could stop at 0.05 eV/Å, so either may be a shelf and no true minimum.", "top_above_the_reactants_eV": {"rev-vdW-DF2": 0.75, "r²SCAN+rVV10": 0.86, "optB88-vdW": 0.71, "RPBE": 0.78, "range": "0.15 eV, 19% of their mean size (0.15 eV without RPBE)"}, "reaction_energy_eV": {"rev-vdW-DF2": -0.3, "r²SCAN+rVV10": -0.41, "optB88-vdW": -0.22, "RPBE": -0.3, "range": "0.19 eV, 62% of their mean size (0.19 eV without RPBE)", "signs": "agree"}, "rates": {"about": "By transition-state theory, at kT/h over the highest in free energy of the top and the two sides, with no tunnelling, diffusion or count of equivalent paths. Where two fragments meet, a constant is per site, and is to be multiplied by both coverages. The adsorbate's atoms vibrate harmonically on a rigid slab, with imaginary modes and those under 50 cm⁻¹ raised to that, which understates the entropy of what is loosely bound.", "°C": [200, 300, 400], "forward": {"rev-vdW-DF2_zero_point_change_to_the_top_eV": -0.01, "rev-vdW-DF2_prefactor_over_the_top_at_300_°C_per_s": "2.8e+13", "log10_rate_constant_per_s": {"rev-vdW-DF2": [5.5, 7.0, 8.0], "r²SCAN+rVV10": [4.3, 5.9, 7.1], "optB88-vdW": [5.9, 7.3, 8.2], "RPBE": [5.1, 6.6, 7.7], "range": [1.6, 1.4, 1.1], "range_without_RPBE": [1.6, 1.4, 1.1]}}, "backward": {"rev-vdW-DF2_zero_point_change_to_the_top_eV": 0.0, "rev-vdW-DF2_prefactor_over_the_top_at_300_°C_per_s": "1.3e+13", "log10_rate_constant_per_s": {"rev-vdW-DF2": [1.8, 3.9, 5.3], "r²SCAN+rVV10": [-0.5, 1.9, 3.6], "optB88-vdW": [3.1, 4.9, 6.2], "RPBE": [1.5, 3.6, 5.0], "range": [3.6, 3.0, 2.6], "range_without_RPBE": [3.6, 3.0, 2.6]}}}, "in_rev-vdW-DF2": {"apart": {"SiCl2CH2CHCH2*": "C to 1 Si (×2); Si to 1 Ir; Cl to 1 Si", "CH2CHCH2*": "C to 1 Si (×2); C to 1 Ir", "SiCl2*": "Si to 2 Ir"}, "along_the_path": {"before": {"eV_against_the_top_on_the_structures_mesh": -0.24, "parting_C6–Si9_Å": 1.96, "bonded": "C to 1 Si; Si to 1 Ir"}, "top": {"eV_against_the_top_on_the_structures_mesh": 0.0, "parting_C6–Si9_Å": 2.45, "bonded": "C to 1 Si; Si to 2 Ir"}, "after": {"eV_against_the_top_on_the_structures_mesh": -0.37, "parting_C6–Si9_Å": 3.96, "bonded": "C to 1 Si; Si to 2 Ir"}}, "at_the_top": {"bonds_to_the_slab_Å": {"C1–Si(s)": [1.99], "Si9–Ir(s)": [2.29, 2.67]}, "own_bonds_Å": {"C1–C4": 1.45, "C4–C6": 1.37, "Si9–Cl10": 2.12, "Si9–Cl11": 2.11}, "bader_charge_e": -0.05, "bader_charges_e": {"C1": -0.54, "C4": -0.01, "C6": -0.19, "Si9": 1.89, "Cl10": -0.71, "Cl11": -0.72}, "work_function_eV": {"clean": 4.95, "with_it": 4.68}, "d_band_centre_of_the_bonded_atoms_when_clean_eV": -2.11, "largest_move_of_a_slab_atom_Å": 0.3, "wavenumbers_cm-1": "196i 42 64 83 121 126 153 155 171 209 259 306 383 458 471 494 738 764 876 946 976 1010 1021 1196 1266 1378 1429 1540 2971 3000 3045 3047 3131", "structure_Å": "C1 0.00 0.00 2.23; H2 0.40 -1.02 2.26; H3 -1.00 0.05 2.67; C4 0.93 1.01 2.69; H5 1.98 0.86 2.37; C6 0.61 2.22 3.25; H7 -0.31 2.33 3.82; H8 1.40 2.93 3.46; Si9 -0.77 3.21 1.48; Cl10 -2.48 2.44 2.48; Cl11 -0.45 5.06 2.44; Si(s) -0.13 0.23 0.25; Ir(s) 0.08 2.58 -0.55; Ir(s) -2.48 3.63 -0.52"}}, "run_times": ["a search for a fragment's poses with the learned potential PET-MAD (107 atoms): 614 s on 16 vCPUs (Intel Xeon).", "a search for a step's saddles with the learned potential PET-MAD (107 atoms): 1,811 s on 16 vCPUs (AMD EPYC).", "rev-vdW-DF2 search for a saddle and its ends in our DFT code, with the learned potential PET-MAD choosing the steps, 2 runs (107 atoms): 1,046 to 4,075 s each on 16 vCPUs (AMD EPYC, Intel Xeon).", "rev-vdW-DF2 relaxation of a slab in our DFT code (96 atoms): 55 s on 16 vCPUs (AMD EPYC).", "rev-vdW-DF2 single point on a slab in our DFT code, with a search for lower electronic states, 3 runs (96 to 107 atoms): 29 to 356 s each on 16 vCPUs (AMD EPYC, Intel Xeon).", "r²SCAN+rVV10 single point on a slab in our DFT code, with a search for lower electronic states, 2 runs (96 to 107 atoms): 116 to 181 s each on 16 vCPUs (AMD EPYC).", "optB88-vdW single point on a slab in our DFT code, with a search for lower electronic states, 2 runs (96 to 107 atoms): 31 to 43 s each on 16 vCPUs (AMD EPYC).", "RPBE single point on a slab in our DFT code, with a search for lower electronic states, 2 runs (96 to 107 atoms): 21 to 36 s each on 16 vCPUs (AMD EPYC).", "searches for saddles and their ends with a learned potential, and not DFT (107 atoms): 9 s on one shared H100.", "rev-vdW-DF2 force constants of an adsorbate by finite differences in our DFT code, 2 runs (107 atoms): 581 to 768 s each on 16 vCPUs (AMD EPYC)."]}